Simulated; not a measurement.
{"material": "CuPd(110) on IrO₂(101) (rutile structure)", "family": "metal films on metallic oxides", "design": {"metal": "CuPd(110)", "substrate": "IrO2(101)"}, "interface": "CuPd(110) on IrO₂(101) (rutile structure)", "metal_structure": "caesium chloride", "model": "A clean film on a clean face, at 0 K. It is strained to a common cell with at least six of its atoms to a layer, and never to a smaller one or a multiple of that, even where the two lattices match, so it usually meets the face at many different sites. The work of adhesion is the work to part them, or twice the metal's surface energy if that is less. The contact angle follows from it by the Young–Dupré equation.", "method": "r²SCAN+rVV10 with PAW at 450 eV, in the DFT code. The learned potential PET-MAD searched for the face's reconstruction and the film's placing, and DFT relaxed the lowest that it found, with the ceramic's lower half held and the film's outer layers rigid. There is no dipole correction. Each material's crystal and surface energy, and an insulator's band edges, were calculated once beforehand, and aren't among this design's timed runs.", "check_against_measurements": {"summary": "No measurement of wetting was found for these crystals, so the values are unchecked. On insulating oxides and halides, the same method's changes were 0.73 J/m² off, against 0.84 for predicting none.", "properties": {}}, "known_limit": "There is no Hubbard U, and no spin unless the metal is a magnet, so the oxide's metal ions at the cut face may be poorly described.", "warnings": ["The film is perfectly ordered, and none of its elements is let gather at a face. Its contact angle is only formal."], "work_of_adhesion_J_per_m2": 2.2, "work_to_part_J_per_m2": 2.2, "work_to_part_before_sides_relax_J_per_m2": 2.61, "work_to_part_by_PET_MAD_J_per_m2": 1.72, "given_back_as_sides_relax_J_per_m2": {"film": 0.11, "ceramic": 0.3}, "contact_angle_degrees": 83, "metal_surface_energy_J_per_m2": 1.95, "ceramic_surface_energy_mean_of_both_faces_J_per_m2": 2.29, "first_layer_above_highest_ceramic_atom_angstrom": 1.66, "first_layer_to_nearest_ceramic_atom": {"Cu–O": {"least_angstrom": 1.89, "mean_angstrom": 2.31, "film_atoms": 8, "film_atoms_near_the_least": 4, "near_means_within_angstrom": 0.35}, "Cu–Ir": {"least_angstrom": 2.55, "mean_angstrom": 2.88, "film_atoms": 8, "film_atoms_near_the_least": 4, "near_means_within_angstrom": 0.35}, "Pd–O": {"least_angstrom": 2.04, "mean_angstrom": 2.28, "film_atoms": 8, "film_atoms_near_the_least": 5, "near_means_within_angstrom": 0.35}, "Pd–Ir": {"least_angstrom": 2.65, "mean_angstrom": 2.81, "film_atoms": 8, "film_atoms_near_the_least": 6, "near_means_within_angstrom": 0.35}}, "in_the_top_angstrom_of_a_cell_of_the_bare_face": "2 O and 2 Ir", "area_angstrom2": 98.0, "film_principal_strains": [0.0182, -0.033], "angle_as_laid_between_film_shortest_in_plane_bond_and_face_shortest_repeat_degrees": 41.2, "k_mesh": [4, 2, 1], "crystals": ["IrO₂ is indexed in P42/mnm, with a = 4.473 Å, c = 3.159 Å, as DFT relaxed it. It started from the Crystallography Open Database's entry 2101854, which PET-MAD relaxed first.", "CuPd is indexed in Pm-3m, with a = 2.966 Å, as DFT relaxed it. It started from the Crystallography Open Database's entry 9008813, which PET-MAD relaxed first."], "structure_relaxed_by_PET_MAD": {"cell_angstrom": [[-5.476, 4.473, 0.0], [-10.952, -8.946, 0.0], [0.0, 0.0, 28.397]], "elements": ["O", "O", "O", "O", "O", "O", "O", "O", "Ir", "Ir", "Ir", "Ir", "Ir", "Ir", "Ir", "Ir", "O", "O", "O", "O", "O", "O", "O", "O", "O", "O", "O", "O", "O", "O", "O", "O", "Ir", "Ir", "Ir", "Ir", "Ir", "Ir", "Ir", "Ir", "O", "O", "O", "O", "O", "O", "O", "O", "O", "O", "O", "O", "O", "O", "O", "O", "Ir", "Ir", "Ir", "Ir", "Ir", "Ir", "Ir", "Ir", "O", "O", "O", "O", "O", "O", "O", "O", "O", "O", "O", "O", "O", "O", "O", "O", "Ir", "Ir", "Ir", "Ir", "Ir", "Ir", "Ir", "Ir", "O", "O", "O", "O", "O", "O", "O", "O", "Pd", "Pd", "Pd", "Pd", "Pd", "Pd", "Pd", "Pd", "Cu", "Cu", "Cu", "Cu", "Cu", "Cu", "Cu", "Cu", "Pd", "Pd", "Pd", "Pd", "Pd", "Pd", "Pd", "Pd", "Cu", "Cu", "Cu", "Cu", "Cu", "Cu", "Cu", "Cu", "Pd", "Pd", "Pd", "Pd", "Pd", "Pd", "Pd", "Pd", "Cu", "Cu", "Cu", "Cu", "Cu", "Cu", "Cu", "Cu", "Pd", "Pd", "Pd", "Pd", "Pd", "Pd", "Pd", "Pd", "Cu", "Cu", "Cu", "Cu", "Cu", "Cu", "Cu", "Cu"], "positions_angstrom": [[-10.267, -1.358, 5.5], [-10.267, -5.831, 5.5], [-4.79, 3.115, 5.5], [-4.79, -1.358, 5.5], [-7.529, -0.879, 5.5], [-7.529, -5.352, 5.5], [-13.005, -5.352, 5.5], [-2.052, -0.879, 5.5], [-9.053, -4.578, 6.265], [-14.53, -4.578, 6.265], [-3.577, -0.105, 6.265], [-9.053, -0.105, 6.265], [-6.315, -2.132, 6.265], [-11.792, -2.132, 6.265], [-11.792, -6.605, 6.265], [-6.315, 2.341, 6.265], [-7.952, -3.113, 7.021], [-13.428, -3.113, 7.021], [-2.476, 1.36, 7.021], [-7.952, 1.36, 7.021], [-10.69, -3.597, 7.021], [-10.69, -8.07, 7.021], [-5.214, 0.876, 7.021], [-5.214, -3.597, 7.021], [-6.599, -1.388, 8.056], [-12.076, -1.388, 8.056], [-12.076, -5.862, 8.056], [-6.599, 3.085, 8.056], [-9.337, -0.848, 8.056], [-9.337, -5.322, 8.056], [-14.814, -5.322, 8.056], [-3.861, -0.848, 8.056], [-10.944, -4.452, 8.81], [-10.944, -8.925, 8.81], [-5.468, 0.021, 8.81], [-5.468, -4.452, 8.81], [-8.206, -2.258, 8.81], [-13.682, -2.258, 8.81], [-2.73, 2.215, 8.81], [-8.206, 2.215, 8.81], [-9.815, -3.092, 9.618], [-9.815, -7.565, 9.618], [-4.339, 1.381, 9.618], [-4.339, -3.092, 9.618], [-7.077, -3.618, 9.618], [-12.554, -3.618, 9.618], [-1.601, 0.856, 9.618], [-7.077, 0.856, 9.618], [-8.4, -1.404, 10.62], [-8.4, -5.876, 10.62], [-13.893, -5.858, 10.613], [-2.934, -1.39, 10.618], [-5.664, -0.845, 10.617], [-11.134, -0.855, 10.622], [-11.145, -5.315, 10.616], [-5.683, 3.646, 10.618], [-7.273, -4.489, 11.42], [-12.765, -4.475, 11.415], [-1.831, 0.015, 11.411], [-7.283, -0.011, 11.412], [-10.008, -2.248, 11.426], [-10.027, -6.706, 11.413], [-4.567, 2.256, 11.405], [-4.549, -2.234, 11.416], [-6.18, -3.066, 12.168], [-11.635, -3.087, 12.168], [-11.679, -7.508, 12.156], [-6.205, 1.431, 12.14], [-8.894, -3.651, 12.181], [-14.413, -3.66, 12.161], [-3.465, 0.844, 12.142], [-8.921, 0.808, 12.156], [-10.188, -1.451, 13.266], [-10.22, -5.888, 13.227], [-4.789, 3.1, 13.212], [-4.766, -1.387, 13.225], [-7.478, -0.852, 13.238], [-7.459, -5.36, 13.228], [-12.971, -5.282, 13.232], [-2.057, -0.789, 13.231], [-9.066, -4.537, 14.036], [-14.613, -4.454, 14.019], [-3.7, 0.045, 14.021], [-9.11, 0.011, 14.024], [-6.363, -2.249, 14.037], [-11.83, -2.295, 14.042], [-11.882, -6.718, 14.003], [-6.429, 2.286, 14.004], [-7.889, -3.198, 14.85], [-13.493, -3.05, 14.773], [-2.583, 1.498, 14.695], [-8.067, 1.496, 14.717], [-10.686, -3.71, 14.829], [-10.785, -8.154, 14.758], [-5.327, 0.87, 14.683], [-5.224, -3.654, 14.747], [-15.069, 1.492, 16.658], [-10.868, 2.617, 16.502], [-18.398, -2.452, 16.613], [-14.302, -1.318, 16.356], [-10.144, -0.216, 16.536], [-22.372, -3.64, 16.633], [-17.571, -5.318, 16.32], [-13.574, -4.142, 16.573], [-16.729, -0.604, 16.166], [-12.62, 0.564, 16.549], [-19.975, -4.571, 16.583], [-15.994, -3.246, 16.588], [-11.91, -1.993, 16.592], [-13.248, 3.432, 16.215], [-19.343, -7.112, 16.557], [-20.7, -1.568, 16.374], [-17.071, 0.876, 18.615], [-13.0, 2.043, 18.604], [-20.465, -3.022, 18.646], [-16.423, -1.882, 18.622], [-12.286, -0.753, 18.721], [-8.141, 0.309, 18.602], [-19.8, -5.86, 18.72], [-15.681, -4.71, 18.653], [-14.675, -0.0, 18.642], [-10.58, 1.179, 18.66], [-18.081, -3.933, 18.641], [-14.009, -2.703, 18.648], [-15.383, 2.89, 18.696], [-22.186, -5.018, 18.704], [-17.407, -6.634, 18.624], [-18.793, -1.052, 18.692], [-14.982, 1.455, 20.8], [-10.875, 2.574, 20.8], [-18.405, -2.459, 20.8], [-14.298, -1.34, 20.8], [-10.191, -0.222, 20.8], [-22.512, -3.577, 20.8], [-17.721, -5.254, 20.8], [-13.613, -4.136, 20.8], [-16.694, -0.502, 20.8], [-12.587, 0.617, 20.8], [-20.116, -4.416, 20.8], [-16.009, -3.297, 20.8], [-11.902, -2.179, 20.8], [-13.271, 3.412, 20.8], [-19.432, -7.211, 20.8], [-20.801, -1.62, 20.8], [-17.036, 0.896, 22.897], [-12.929, 2.014, 22.897], [-20.459, -3.018, 22.897], [-16.352, -1.9, 22.897], [-12.244, -0.781, 22.897], [-8.137, 0.337, 22.897], [-19.774, -5.814, 22.897], [-15.667, -4.695, 22.897], [-14.64, 0.058, 22.897], [-10.533, 1.176, 22.897], [-18.063, -3.856, 22.897], [-13.956, -2.738, 22.897], [-15.325, 2.853, 22.897], [-22.17, -4.975, 22.897], [-17.378, -6.652, 22.897], [-18.747, -1.061, 22.897]]}, "structure_relaxed_by_DFT": {"cell_angstrom": [[-5.476, 4.473, 0.0], [-10.952, -8.946, 0.0], [0.0, 0.0, 28.397]], "elements": ["O", "O", "O", "O", "O", "O", "O", "O", "Ir", "Ir", "Ir", "Ir", "Ir", "Ir", "Ir", "Ir", "O", "O", "O", "O", "O", "O", "O", "O", "O", "O", "O", "O", "O", "O", "O", "O", "Ir", "Ir", "Ir", "Ir", "Ir", "Ir", "Ir", "Ir", "O", "O", "O", "O", "O", "O", "O", "O", "O", "O", "O", "O", "O", "O", "O", "O", "Ir", "Ir", "Ir", "Ir", "Ir", "Ir", "Ir", "Ir", "O", "O", "O", "O", "O", "O", "O", "O", "O", "O", "O", "O", "O", "O", "O", "O", "Ir", "Ir", "Ir", "Ir", "Ir", "Ir", "Ir", "Ir", "O", "O", "O", "O", "O", "O", "O", "O", "Pd", "Pd", "Pd", "Pd", "Pd", "Pd", "Pd", "Pd", "Cu", "Cu", "Cu", "Cu", "Cu", "Cu", "Cu", "Cu", "Pd", "Pd", "Pd", "Pd", "Pd", "Pd", "Pd", "Pd", "Cu", "Cu", "Cu", "Cu", "Cu", "Cu", "Cu", "Cu", "Pd", "Pd", "Pd", "Pd", "Pd", "Pd", "Pd", "Pd", "Cu", "Cu", "Cu", "Cu", "Cu", "Cu", "Cu", "Cu", "Pd", "Pd", "Pd", "Pd", "Pd", "Pd", "Pd", "Pd", "Cu", "Cu", "Cu", "Cu", "Cu", "Cu", "Cu", "Cu"], "positions_angstrom": [[-10.267, -1.358, 5.5], [-10.267, -5.831, 5.5], [-4.79, 3.115, 5.5], [-4.79, -1.358, 5.5], [-7.529, -0.879, 5.5], [-7.529, -5.352, 5.5], [-13.005, -5.352, 5.5], [-2.052, -0.879, 5.5], [-9.053, -4.578, 6.265], [-14.53, -4.578, 6.265], [-3.577, -0.105, 6.265], [-9.053, -0.105, 6.265], [-6.315, -2.132, 6.265], [-11.792, -2.132, 6.265], [-11.792, -6.605, 6.265], [-6.315, 2.341, 6.265], [-7.952, -3.113, 7.021], [-13.428, -3.113, 7.021], [-2.476, 1.36, 7.021], [-7.952, 1.36, 7.021], [-10.69, -3.597, 7.021], [-10.69, -8.07, 7.021], [-5.214, 0.876, 7.021], [-5.214, -3.597, 7.021], [-6.599, -1.388, 8.056], [-12.076, -1.388, 8.056], [-12.076, -5.862, 8.056], [-6.599, 3.085, 8.056], [-9.337, -0.848, 8.056], [-9.337, -5.322, 8.056], [-14.814, -5.322, 8.056], [-3.861, -0.848, 8.056], [-10.944, -4.452, 8.81], [-10.944, -8.925, 8.81], [-5.468, 0.021, 8.81], [-5.468, -4.452, 8.81], [-8.206, -2.258, 8.81], [-13.682, -2.258, 8.81], [-2.73, 2.215, 8.81], [-8.206, 2.215, 8.81], [-9.815, -3.092, 9.618], [-9.815, -7.565, 9.618], [-4.339, 1.381, 9.618], [-4.339, -3.092, 9.618], [-7.077, -3.618, 9.618], [-12.554, -3.618, 9.618], [-1.601, 0.856, 9.618], [-7.077, 0.856, 9.618], [-8.396, -1.419, 10.616], [-8.396, -5.884, 10.615], [-13.886, -5.869, 10.606], [-2.929, -1.4, 10.609], [-5.657, -0.84, 10.61], [-11.13, -0.85, 10.614], [-11.141, -5.302, 10.611], [-5.677, 3.648, 10.61], [-7.273, -4.494, 11.409], [-12.771, -4.476, 11.404], [-1.83, 0.009, 11.398], [-7.281, -0.019, 11.4], [-10.015, -2.253, 11.416], [-10.03, -6.704, 11.401], [-4.565, 2.252, 11.395], [-4.544, -2.24, 11.404], [-6.182, -3.066, 12.153], [-11.654, -3.079, 12.16], [-11.683, -7.508, 12.132], [-6.213, 1.436, 12.126], [-8.905, -3.667, 12.17], [-14.429, -3.673, 12.143], [-3.478, 0.822, 12.127], [-8.92, 0.796, 12.137], [-10.193, -1.457, 13.233], [-10.227, -5.89, 13.205], [-4.784, 3.081, 13.193], [-4.749, -1.403, 13.201], [-7.471, -0.857, 13.208], [-7.452, -5.343, 13.21], [-12.975, -5.285, 13.204], [-2.057, -0.794, 13.204], [-9.07, -4.521, 14.002], [-14.611, -4.46, 13.988], [-3.692, 0.038, 13.986], [-9.102, -0.008, 13.985], [-6.356, -2.259, 14.004], [-11.829, -2.288, 14.019], [-11.877, -6.718, 13.968], [-6.426, 2.262, 13.964], [-7.904, -3.156, 14.8], [-13.491, -3.063, 14.739], [-2.551, 1.458, 14.651], [-8.033, 1.437, 14.683], [-10.694, -3.708, 14.784], [-10.787, -8.159, 14.699], [-5.324, 0.847, 14.642], [-5.202, -3.658, 14.697], [-15.141, 1.479, 16.6], [-10.893, 2.623, 16.489], [-18.471, -2.464, 16.562], [-14.326, -1.305, 16.328], [-10.219, -0.202, 16.493], [-22.392, -3.649, 16.582], [-17.627, -5.309, 16.276], [-13.595, -4.142, 16.545], [-16.742, -0.613, 16.184], [-12.68, 0.603, 16.494], [-20.018, -4.56, 16.54], [-16.027, -3.237, 16.517], [-11.957, -2.013, 16.549], [-13.313, 3.404, 16.28], [-19.372, -7.122, 16.503], [-20.762, -1.568, 16.399], [-17.077, 0.886, 18.57], [-12.986, 2.04, 18.545], [-20.461, -3.014, 18.595], [-16.418, -1.88, 18.549], [-12.272, -0.734, 18.641], [-8.142, 0.331, 18.544], [-19.794, -5.848, 18.647], [-15.67, -4.686, 18.59], [-14.672, 0.012, 18.59], [-10.565, 1.19, 18.611], [-18.072, -3.927, 18.576], [-13.999, -2.675, 18.587], [-15.362, 2.898, 18.63], [-22.187, -4.998, 18.659], [-17.392, -6.62, 18.563], [-18.782, -1.053, 18.632], [-14.987, 1.463, 20.723], [-10.88, 2.582, 20.723], [-18.41, -2.451, 20.723], [-14.303, -1.333, 20.723], [-10.196, -0.214, 20.723], [-22.517, -3.569, 20.723], [-17.725, -5.247, 20.723], [-13.618, -4.128, 20.723], [-16.698, -0.494, 20.723], [-12.591, 0.624, 20.723], [-20.121, -4.408, 20.723], [-16.014, -3.29, 20.723], [-11.907, -2.171, 20.723], [-13.276, 3.42, 20.723], [-19.437, -7.204, 20.723], [-20.806, -1.612, 20.723], [-17.041, 0.904, 22.82], [-12.934, 2.022, 22.82], [-20.463, -3.01, 22.82], [-16.356, -1.892, 22.82], [-12.249, -0.773, 22.82], [-8.142, 0.345, 22.82], [-19.779, -5.806, 22.82], [-15.672, -4.687, 22.82], [-14.645, 0.065, 22.821], [-10.538, 1.184, 22.821], [-18.068, -3.849, 22.821], [-13.96, -2.73, 22.821], [-15.33, 2.861, 22.821], [-22.175, -4.967, 22.821], [-17.383, -6.644, 22.821], [-18.752, -1.053, 22.821]]}, "run_times": ["search of a film's placings with PET-MAD (160 atoms): 194 s on 16 vCPUs (AMD EPYC).", "r²SCAN+rVV10 relaxation of a slab, 5 runs (64 to 160 atoms): 32 to 484 s each on 16 vCPUs (AMD EPYC, Intel Xeon)."]}